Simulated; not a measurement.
{"formula": "Ba2AuSe", "space_group": "Pmmn", "property": "lattice thermal conductivity", "of": {"temperature_K": 300}, "method": {"name": "the phonons' Boltzmann equation with three-phonon, four-phonon and isotope scattering but none by electrons, and wave-like tunnelling between branches, on forces from r²SCAN+rVV10", "program": "The DFT code, phono3py 4.13 and FourPhonon 1.3, with our own scripts for the force constants", "known_error": "In our test on six metals, against the lattice's part in published calculations that have the electrons' scattering, three came within 15% and three were about 2 to 4 times too high, and four carbides and nitrides that we checked for their high values were 4 to 9 times too high."}, "notes": ["The crystal is taken as perfectly ordered, and any mixing of its elements on one kind of site, as in a solid solution, would usually lower the conductivity, and greatly if their masses differ widely.", "The conductivity is a mean over directions, for the perfect lattice as it is at 0 K, whether or not that survives to this temperature.", "The force constants were fitted to the forces in 140 randomly displaced supercells, without the long-range forces of Born charges, which need a gap.", "The strongest bonds set the cubic forces' share, which says little of a loosely held atom.", "The carriers' medians are weighted by the heat that each mode carries, and that of the free path needn't be the product of the other two. These medians follow whichever modes still carry the heat, so more scattering can raise them.", "Branches are counted from the lowest at each wavevector.", "The phonons' mesh has 1,309 wavevectors, and a listed mode's share of the heat is that of all its equivalent wavevectors together. The modes nearest Γ also stand for the longer waves that the mesh misses, so their shares, and those of the lowest frequencies, depend on the mesh.", "Tunnelling between branches is in the conductivity, and is left out of the shares of the heat and of the medians.", "An element's sites are numbered in the order in which the structure lists them.", "The heat capacity and the diffusivity too are the vibrations' alone.", "The supercells' electrons are smeared by 0.2 eV, which weakens any anomaly that comes from the Fermi surface.", "Wavevectors q are in the reciprocal axes of the conventional cell.", "The values leave out spin–orbit coupling."], "values": {"conductivity_W_per_m_K": 2.5, "conductivity_by_axis_W_per_m_K": {"a": 2.2, "b": 3.3, "c": 2.0}, "isotopically_pure_conductivity_W_per_m_K": 2.5, "conductivity_in_100_nm_grains_W_per_m_K": 2.0, "conductivity_by_axis_within_one_100_nm_grain_W_per_m_K": {"a": 1.8, "b": 2.6, "c": 1.6}, "frequency_below_which_heat_is_carried_in_100_nm_grains_cm-1": {"50%": 43, "90%": 72}, "percent_of_heat_by_the_lowest_three_branches_in_100_nm_grains": 45, "lattice_thermal_diffusivity_mm2_per_s": 2.2, "isochoric_heat_capacity_MJ_per_m3_K": 1.13, "heat_carriers": {"median_free_path_nm": 14, "median_speed_km_per_s": 1.3, "median_lifetime_ps": 11, "percent_of_heat_capacity_that_carries_half_the_heat": 7.1}, "frequency_below_which_heat_is_carried_cm-1": {"50%": 39, "90%": 70}, "percent_of_heat_by_frequency_cm-1": {"0 to 10": 5, "10 to 20": 13, "20 to 30": 15, "30 to 40": 20, "40 to 50": 14, "50 to 60": 13, "60 to 70": 11, "70 to 80": 5, "over 80": 5}, "percent_of_heat_by_branch": {"1": 20, "2": 15, "3": 16, "4": 8, "5": 7, "6": 4, "7 to 24": 29}, "modes_that_carry_the_most_heat": [{"branch": 3, "at": "q = (1/17, 1/11, 0)", "equivalent_wavevectors": 4, "frequency_cm-1": 18, "speed_km_per_s": 2.9, "lifetime_ps": 51, "percent_of_heat": 1.2}, {"branch": 3, "at": "q = (0, 1/11, 1/7)", "equivalent_wavevectors": 4, "frequency_cm-1": 19, "speed_km_per_s": 2.8, "lifetime_ps": 50, "percent_of_heat": 1.1}, {"branch": 1, "at": "q = (1/17, 1/11, 1/7)", "equivalent_wavevectors": 8, "frequency_cm-1": 10, "speed_km_per_s": 1.3, "lifetime_ps": 110, "percent_of_heat": 1.0}, {"branch": 3, "at": "q = (1/17, 0, 0)", "equivalent_wavevectors": 2, "frequency_cm-1": 12, "speed_km_per_s": 2.8, "lifetime_ps": 74, "percent_of_heat": 0.9}, {"branch": 2, "at": "q = (0, 1/11, 0)", "equivalent_wavevectors": 2, "frequency_cm-1": 6, "speed_km_per_s": 1.3, "lifetime_ps": 300, "percent_of_heat": 0.9}, {"branch": 1, "at": "q = (1/17, 0, 1/7)", "equivalent_wavevectors": 4, "frequency_cm-1": 8, "speed_km_per_s": 1.4, "lifetime_ps": 140, "percent_of_heat": 0.8}, {"branch": 3, "at": "q = (1/17, 1/11, 1/7)", "equivalent_wavevectors": 8, "frequency_cm-1": 23, "speed_km_per_s": 2.9, "lifetime_ps": 18, "percent_of_heat": 0.8}, {"branch": 1, "at": "q = (0, 1/11, 0)", "equivalent_wavevectors": 2, "frequency_cm-1": 6, "speed_km_per_s": 1.3, "lifetime_ps": 290, "percent_of_heat": 0.8}], "heat_capacity_weighted_anharmonic_linewidth_percent_of_frequency": 1.6, "cubic_forces_at_classical_thermal_displacements_percent_of_harmonic": 23, "four_phonon_percent_of_heat_carrying_phonons_scattering": 10, "tunnelling_percent_of_conductivity": 4}, "structure": {"origin_choice": 2, "cell": {"a": 4.603, "b": 6.621, "c": 9.485}, "sites": [["Ba", "2a", 0.25, 0.25, 0.1277], ["Ba", "2a", 0.25, 0.25, 0.6357], ["Au", "2b", 0.25, 0.75, 0.617], ["Se", "2b", 0.25, 0.75, 0.115]], "relaxed_in": "r²SCAN+rVV10", "starting_structure": "a calculated one from the Open Quantum Materials Database"}, "ground_state": {"method": "r²SCAN+rVV10", "program": "dft", "energy_above_hull_meV_per_atom": 100, "magnetic_order": "none"}, "notes_on_the_results": {"notes": ["In r²SCAN+rVV10 the crystal has no gap, or one of under 0.1 eV. Heat that electrons carry, which is most of a good metal's, is left out, and so is their scattering of phonons. In our test, InAs, InSb and black phosphorus, whose calculated gaps are under 0.1 eV, came within 13% of their measured conductivities. Cu, TiC and θ-TaN came within 15% of the lattice's part in published calculations that have that scattering, but W was 4 times as high. Al was about 2 to 3.5 times as high as published even without it. TiN, HfN, TaC and NbC, which were checked for their high values, were 4 to 9 times as high as published lattice parts.", "The conductivity would be 13% higher without four-phonon scattering, and unchanged in the relaxation-time approximation.", "Our own correction for the longest sound waves, which phono3py's mesh samples poorly, gives 5% of the conductivity.", "The grains' walls are taken to scatter every phonon. The conductivity in grains includes 0.10 W/(m K) of tunnelling, which was calculated again with the walls' scattering added to the modes' widths. The values by axis within one grain include tunnelling.", "Tunnelling isn't calculated again for the mean values without four-phonon scattering and with one isotope of each element, but is held at 0.10 W/(m K).", "By the fitted force constants, the lowest optical mode at Γ is 32 cm⁻¹, moving the atoms mostly along a, with 55% of its kinetic energy on Au and 37% on Ba (26% on Ba2 and 10% on Ba1); and the lowest mode of the waves that double the cell, at q = (0, 0, 1/2), is 22 cm⁻¹, moving the atoms mostly along b, with 62% of its kinetic energy on Au and 36% on Ba (33% on Ba2). Under 40 cm⁻¹ the fit can be off by tens of cm⁻¹, and can hide a weak instability. A mode can be low because its atoms are heavy, so these shares needn't show which atom is held most loosely.", "A separate calculation of its harmonic spectrum, by frozen waves, found no imaginary mode at its own wavevectors.", "The remaining notes are on the crystal's structure and ground state.", "The crystal's relaxation began in space group Pmn2_1 with 8 atoms in the primitive cell, and ended within 0.03 Å of the higher symmetry of space group Pmmn."]}, "run_times": {"this_property": ["Drawing of randomly displaced supercells: 1 s on 4 vCPUs (AMD EPYC).", "r²SCAN+rVV10 single point, 144 runs: from 9 s (24 atoms, 24 k-points) to 99 s (40 atoms, 18 k-points) on 16 vCPUs, summing to 82 min.", "phono3py and FourPhonon, phonon Boltzmann transport with three-phonon scattering and randomly sampled four-phonon processes, after a fit of force constants to given forces (8 atoms, 1,309 three-phonon q-points): 4.0 min on 16 vCPUs (AMD EPYC).", "Together these used 23 vCPU-hours."]}}